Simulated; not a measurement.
{"formula": "K3PbS3", "space_group": "C2/m", "property": "electric field gradients and quadrupole couplings", "method": {"name": "r²SCAN+rVV10", "program": "dft", "known_error": "In our tests on 74 crystals, 83 quadrupole couplings of various elements lay typically 10% from the measured ones, and within 25% four times in five, though small ones can be far off."}, "notes": ["The gradients are for atoms at rest. Vzz is the tensor's principal value of largest size. A coupling is the size of eQVzz/h, for the isotope's tabulated quadrupole moment Q (Stone, IAEA, INDC(NDS)-0833, 2021). A site's number counts its element's sites in the structure's order.", "Spin–orbit coupling is left out, which can move the gradients at and beside Pb. In our tests it moved some heavy elements' by next to nothing, and Bi's in Bi₂Se₃ by over half.", "We haven't compared a gradient at Pb with measurement, so the known error doesn't cover it."], "caution": "Some of these results are doubtful; see the notes after them.", "structure": {"cell": {"a": 8.942, "b": 12.702, "c": 8.635, "beta": 116.72}, "sites": [["K", "4e", 0.25, 0.25, 0], ["K", "4h", 0, 0.1642, 0.5], ["K", "4i", 0.2933, 0, 0.3213], ["Pb", "4i", 0.3683, 0, 0.8262], ["S", "4i", 0.0975, 0, 0.8429], ["S", "8j", 0.098, 0.3395, 0.3186]], "relaxed_in": "r²SCAN+rVV10", "starting_structure": "a guess, made by putting other elements into another crystal's structure, and relaxing or resizing it with learned potentials"}, "values": {"sites": {"K1": {"Vzz_1e21_V_per_m2": 1.85, "asymmetry": 0.94, "Vzz_axis": "at 86° to its shortest bond (to S)", "isotope": "39K", "quadrupole_coupling_size_MHz": 2.7, "highest_NQR_line_MHz": 1.54}, "K2": {"Vzz_1e21_V_per_m2": -1.29, "asymmetry": 0.11, "Vzz_axis": "towards a neighbouring S", "isotope": "39K", "quadrupole_coupling_size_MHz": 1.88, "highest_NQR_line_MHz": 0.944}, "K3": {"Vzz_1e21_V_per_m2": -0.92, "asymmetry": 0.06, "Vzz_axis": "at 13° to its shortest bond (to S)", "isotope": "39K", "quadrupole_coupling_size_MHz": 1.34, "highest_NQR_line_MHz": 0.668}, "Pb": {"Vzz_1e21_V_per_m2": 0.45, "asymmetry": 0.5}, "S1": {"Vzz_1e21_V_per_m2": 14.8, "asymmetry": 0.1, "isotope": "33S", "quadrupole_coupling_size_MHz": 24.8, "highest_NQR_line_MHz": 12.4}, "S2": {"Vzz_1e21_V_per_m2": 14.3, "asymmetry": 0.07, "isotope": "33S", "quadrupole_coupling_size_MHz": 23.9, "highest_NQR_line_MHz": 12.0}}}, "ground_state": {"method": "r²SCAN+rVV10", "program": "dft", "energy_above_hull_meV_per_atom": 55, "magnetic_order": "none"}, "notes_on_the_results": {"notes": ["Where the asymmetry is near 1, Vzz's sign and axis say little.", "The remaining notes are on the crystal's structure and ground state.", "Spin–orbit coupling narrows the gap in r²SCAN+rVV10 little, if at all. In our tests on such compounds of Pb, Bi or Po, that gap was typically 20 to 30% narrower than HSE06's, which may itself be too wide."]}, "run_times": {"this_property": ["r²SCAN+rVV10 single point with electric field gradients (14 atoms, 84 k-points): 11 s on 16 vCPUs (Intel Xeon)."]}}